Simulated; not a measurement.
{"formula": "La3Al", "space_group": "Pm-3m", "property": "Bader charges", "method": {"name": "r²SCAN, with Bader's analysis of the density", "program": "our DFT code", "known_error": "In our tests on over 100 crystals, our DFT code's and VASP's mean charges of an element differed by 0.01 e in the median, and by about 0.3 e at most, in perchlorates, where our DFT code's match a calculation with all the electrons."}, "notes": ["A Bader charge is not an oxidation state: in a salt it's usually smaller, and in an alloy it also counts how the atoms share the space.", "Our own script averages the atoms' charges, and gives any maximum of the density on a bond between two like atoms of a non-metal or metalloid to those atoms.", "Electrons between the atoms, as in an electride, count as an atom's unless the density has a maximum there.", "The remaining notes are on the crystal's structure and ground state.", "A real form can lie above another if it is made at high pressure or temperature. DFT can also misrank two forms, as r²SCAN puts rutile above anatase, and hcp Co above bcc."], "caution": "The crystal's structure or ground state is in some doubt; see the notes after the results.", "values": {"mean_charges_e": {"La": 0.53, "Al": -1.58}, "mean_basin_volumes_Å3": {"La": 29.2, "Al": 36.3}}, "structure": {"cell": {"a": 4.985}, "sites": [["La", "3c", 0, 0.5, 0.5], ["Al", "1a", 0, 0, 0]], "relaxed_in": "r²SCAN", "starting_structure": "a calculated one from the Materials Project"}, "ground_state": {"method": "r²SCAN", "program": "our DFT code", "energy_above_hull_meV_per_atom": 39, "magnetic_order": "none"}, "notes_on_the_results": {"notes": ["The remaining notes are on the crystal's structure and ground state.", "The crystal lies 39 meV per atom above another structure of this formula, one from the Materials Project in space group P6_3/mmc."]}, "run_times": {"this_property": ["Our DFT code, r²SCAN single point with Bader charges (4 atoms, 2,048 k-points): 10 s on 4 vCPUs (AMD EPYC)."]}}